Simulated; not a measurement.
{"series": "Ions by the loss of F from CHₙF, in the gas", "what_changes": "the number of H ligands, n", "about": "These values are gathered from the members' own records, and the series may have further members that aren't given here. A pair of members is compared in the methods that have both. The methods disagree on it if two put it in opposite orders, each by more than any stated margin, and it's otherwise too close to tell if one is within that margin. Signs are counted likewise. A percentage is null where the mean size is within the margin. Agreement between methods doesn't show that they're right.", "quantities": [{"quantity": "the threshold at 0 K of dissociative attachment, with the electron on what is lost, in eV", "methods_and_checks": ["A threshold is the least energy that an electron has to bring for the parts at rest, with no barrier or resonance calculated, and a negative one means that the step gives out energy. Single points in PySCF, in a triple-zeta basis with diffuse functions (quadruple zeta for CCSD(T)), on ωB97X-D3(BJ) structures, with a shared spin–orbit shift and, unless the value is vertical, zero-point energy. A member may never have been made. Each ion has the lowest form that any start reached. Other isomers weren't searched for, and may lie lower. Thresholds of attachment aren't checked against measurements."], "members": [{"member": "e⁻ + CF → C + F⁻", "ωB97M-V": 2.4, "PBE0-D3(BJ)": 2.53, "r²SCAN-D4": 2.46, "B2GP-PLYP-D3(BJ)": 2.24, "CCSD(T)": 2.26}, {"member": "e⁻ + CH2F → CH2 + F⁻", "ωB97M-V": 1.83, "PBE0-D3(BJ)": 1.9, "r²SCAN-D4": 1.8, "B2GP-PLYP-D3(BJ)": 1.73, "CCSD(T)": 1.74}, {"member": "e⁻ + CH3F → CH3 + F⁻", "ωB97M-V": 1.39, "PBE0-D3(BJ)": 1.39, "r²SCAN-D4": 1.23, "B2GP-PLYP-D3(BJ)": 1.26, "CCSD(T)": 1.33}], "agreement": {"margin": 0.05, "all methods": {"on_each_member's_sign": {"agree": 3, "disagree": 0}, "on_each_pair's_order": {"agree": 3, "disagree": 0}}, "PBE0-D3(BJ) against ωB97M-V": {"on_each_member's_sign": {"agree": 3, "disagree": 0}, "on_each_pair's_order": {"agree": 3, "disagree": 0}, "mean_difference": 0.0667, "mean_absolute_difference_as_percent_of_the_mean_size": 3.6, "mean_absolute_difference_in_changes_between_members_as_percent_of_their_mean_size": 12.9}, "r²SCAN-D4 against ωB97M-V": {"on_each_member's_sign": {"agree": 3, "disagree": 0}, "on_each_pair's_order": {"agree": 3, "disagree": 0}, "mean_difference": -0.0433, "mean_absolute_difference_as_percent_of_the_mean_size": 4.4, "mean_absolute_difference_in_changes_between_members_as_percent_of_their_mean_size": 21.8}, "B2GP-PLYP-D3(BJ) against ωB97M-V": {"on_each_member's_sign": {"agree": 3, "disagree": 0}, "on_each_pair's_order": {"agree": 3, "disagree": 0}, "mean_difference": -0.13, "mean_absolute_difference_as_percent_of_the_mean_size": 6.9, "mean_absolute_difference_in_changes_between_members_as_percent_of_their_mean_size": 5.9}, "CCSD(T) against ωB97M-V": {"on_each_member's_sign": {"agree": 3, "disagree": 0}, "on_each_pair's_order": {"agree": 3, "disagree": 0}, "mean_difference": -0.0967, "mean_absolute_difference_as_percent_of_the_mean_size": 5.2, "mean_absolute_difference_in_changes_between_members_as_percent_of_their_mean_size": 7.9}}}, {"quantity": "the threshold at 0 K of dissociative ionisation, in eV", "methods_and_checks": ["A threshold is the least energy that an electron has to bring for the parts at rest, with no barrier or resonance calculated, and a negative one means that the step gives out energy. Single points in PySCF, in a triple-zeta basis with diffuse functions (quadruple zeta for CCSD(T)), on ωB97X-D3(BJ) structures, with a shared spin–orbit shift and, unless the value is vertical, zero-point energy. A member may never have been made. Each ion has the lowest form that any start reached. Other isomers weren't searched for, and may lie lower. The check that follows covers only the members that are marked as within it. On 16 measured thresholds of dissociative ionisation (of halomethanes, three hydrides and three carbonyls), ωB97M-V is off by a mean of 0.25 eV (2.1%), which passes the limit of 3% that was set beforehand, as do its trends."], "members": [{"member": "e⁻ + CF → C⁺ + F + 2 e⁻", "ωB97M-V": 17.04, "PBE0-D3(BJ)": 17.25, "r²SCAN-D4": 17.41, "B2GP-PLYP-D3(BJ)": 16.91, "CCSD(T)": 16.81}, {"member": "e⁻ + CH2F → CH2⁺ + F + 2 e⁻", "ωB97M-V": 15.44, "PBE0-D3(BJ)": 15.6, "r²SCAN-D4": 15.69, "B2GP-PLYP-D3(BJ)": 15.34, "CCSD(T)": 15.42}, {"member": "e⁻ + CH3F → CH3⁺ + F + 2 e⁻", "note": "It's within the check.", "ωB97M-V": 14.46, "PBE0-D3(BJ)": 14.6, "r²SCAN-D4": 14.67, "B2GP-PLYP-D3(BJ)": 14.39, "CCSD(T)": 14.48}], "agreement": {"margin": 0.05, "all methods": {"on_each_member's_sign": {"agree": 3, "disagree": 0}, "on_each_pair's_order": {"agree": 3, "disagree": 0}}, "PBE0-D3(BJ) against ωB97M-V": {"on_each_member's_sign": {"agree": 3, "disagree": 0}, "on_each_pair's_order": {"agree": 3, "disagree": 0}, "mean_difference": 0.17, "mean_absolute_difference_as_percent_of_the_mean_size": 1.1, "mean_absolute_difference_in_changes_between_members_as_percent_of_their_mean_size": 2.7}, "r²SCAN-D4 against ωB97M-V": {"on_each_member's_sign": {"agree": 3, "disagree": 0}, "on_each_pair's_order": {"agree": 3, "disagree": 0}, "mean_difference": 0.277, "mean_absolute_difference_as_percent_of_the_mean_size": 1.8, "mean_absolute_difference_in_changes_between_members_as_percent_of_their_mean_size": 6.2}, "B2GP-PLYP-D3(BJ) against ωB97M-V": {"on_each_member's_sign": {"agree": 3, "disagree": 0}, "on_each_pair's_order": {"agree": 3, "disagree": 0}, "mean_difference": -0.1, "mean_absolute_difference_as_percent_of_the_mean_size": 0.6, "mean_absolute_difference_in_changes_between_members_as_percent_of_their_mean_size": 2.3}, "CCSD(T) against ωB97M-V": {"on_each_member's_sign": {"agree": 3, "disagree": 0}, "on_each_pair's_order": {"agree": 3, "disagree": 0}, "mean_difference": -0.0767, "mean_absolute_difference_as_percent_of_the_mean_size": 0.6, "mean_absolute_difference_in_changes_between_members_as_percent_of_their_mean_size": 9.7}}}, {"quantity": "the threshold at 0 K of dissociative attachment, with the electron on what remains, in eV", "methods_and_checks": ["A threshold is the least energy that an electron has to bring for the parts at rest, with no barrier or resonance calculated, and a negative one means that the step gives out energy. Single points in PySCF, in a triple-zeta basis with diffuse functions (quadruple zeta for CCSD(T)), on ωB97X-D3(BJ) structures, with a shared spin–orbit shift and, unless the value is vertical, zero-point energy. A member may never have been made. Each ion has the lowest form that any start reached. Other isomers weren't searched for, and may lie lower. Thresholds of attachment aren't checked against measurements."], "members": [{"member": "e⁻ + CF → C⁻ + F", "ωB97M-V": 4.42, "PBE0-D3(BJ)": 4.34, "r²SCAN-D4": 4.26, "B2GP-PLYP-D3(BJ)": 4.41, "CCSD(T)": 4.36}, {"member": "e⁻ + CH2F → CH2⁻ + F", "ωB97M-V": 4.51, "PBE0-D3(BJ)": 4.57, "r²SCAN-D4": 4.55, "B2GP-PLYP-D3(BJ)": 4.53, "CCSD(T)": 4.45}, {"member": "e⁻ + CH3F → CH3⁻ + F", "ωB97M-V": 4.67, "PBE0-D3(BJ)": 4.69, "r²SCAN-D4": 4.65, "B2GP-PLYP-D3(BJ)": 4.66, "CCSD(T)": 4.62}], "agreement": {"margin": 0.05, "all methods": {"on_each_member's_sign": {"agree": 3, "disagree": 0}, "on_each_pair's_order": {"agree": 3, "disagree": 0}}, "PBE0-D3(BJ) against ωB97M-V": {"on_each_member's_sign": {"agree": 3, "disagree": 0}, "on_each_pair's_order": {"agree": 3, "disagree": 0}, "mean_difference": 0.0, "mean_absolute_difference_as_percent_of_the_mean_size": 1.2, "mean_absolute_difference_in_changes_between_members_as_percent_of_their_mean_size": 56.0}, "r²SCAN-D4 against ωB97M-V": {"on_each_member's_sign": {"agree": 3, "disagree": 0}, "on_each_pair's_order": {"agree": 3, "disagree": 0}, "mean_difference": -0.0467, "mean_absolute_difference_as_percent_of_the_mean_size": 1.6, "mean_absolute_difference_in_changes_between_members_as_percent_of_their_mean_size": 80.0}, "B2GP-PLYP-D3(BJ) against ωB97M-V": {"on_each_member's_sign": {"agree": 3, "disagree": 0}, "on_each_pair's_order": {"agree": 3, "disagree": 0}, "mean_difference": 0.0, "mean_absolute_difference_as_percent_of_the_mean_size": 0.3, "mean_absolute_difference_in_changes_between_members_as_percent_of_their_mean_size": 12.0}, "CCSD(T) against ωB97M-V": {"on_each_member's_sign": {"agree": 3, "disagree": 0}, "on_each_pair's_order": {"agree": 3, "disagree": 0}, "mean_difference": -0.0567, "mean_absolute_difference_as_percent_of_the_mean_size": 1.2, "mean_absolute_difference_in_changes_between_members_as_percent_of_their_mean_size": 4.0}}}]}